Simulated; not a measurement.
{"formula": "TlCe(SO4)2", "space_group": "R-3m", "property": "magnetic ordering temperature, exchange couplings and magnons", "method": {"name": "r²SCAN+U (U = 1 eV on Ce) fit to collinear orders' energies, with a classical Monte Carlo", "program": "The DFT code and UppASD 6.0.2", "known_error": "Our tests had too few crystals with such spins to give its error."}, "notes": ["These values belong to the calculated collinear order, which may well not be the real one, and another order would have others.", "The couplings are from the energies of collinear orders, with the relaxed crystal held. 6 runs were made, in cells of up to 24 atoms. The k-meshes have 30 to 36 points. The order's distortion, which is averaged out of the structure, is left out of these runs too. It lowers the calculated order, so the model can understate that order's stability and its ordering temperature.", "The remaining notes are on the crystal's structure and ground state.", "In our tests on UO₂, CeO₂ and CeF₃, the gap in r²SCAN+U was about 1 to 3 eV too narrow (against the measured gaps in Chen and Kaltsoyannis, J. Phys. Chem. C 126, 11426, 2022; Lukens et al., Chemical Science, 2023; and Itoh et al., Journal of Luminescence, 2009).", "r²SCAN+U can choose the wrong magnetic order, or give one to a crystal that really has none.", "With a U, an order of the f orbitals can distort a crystal far more than it really does."], "caution": "The crystal's structure or ground state is in some doubt; see the notes after the results.", "values": {"curie_temperature_K": null}, "structure": {"cell": {"a": 5.285, "c": 21.219}, "sites": [["Tl", "3a", 0, 0, 0], ["Ce", "3b", 0, 0, 0.5], ["S", "6c", 0, 0, 0.2314], ["O", "6c", 0, 0, 0.1612], ["O", "18h", 0.1528, 0.8472, 0.2542]], "relaxed_in": "r²SCAN+U (U = 1 eV on Ce)", "starting_structure": "a calculated one, made by putting other elements into a structure from the Materials Project or the Crystallography Open Database and relaxing it with the learned potential PET-OMat"}, "ground_state": {"method": "r²SCAN+U", "program": "dft", "energy_above_hull_meV_per_atom": 11, "magnetic_order": "ferromagnetic", "kind_of_order_is_decided_in_this_method": false}, "notes_on_the_results": {"notes": ["Because of the f moments of Ce, none of the figures below is given as a value.", "They are fitted to E = −Σ J e·e over pairs of unit vectors, so a positive J favours parallel spins. There are 3 couplings, out to 9.3 Å, which take in those of longer bonds. The fit has no separate term for one bond within that reach, at 9.15 Å, so its coupling is either missing or taken in by others. They have as many terms as there are energies, so nothing tests the fit. The spins are Ce 1.0 μB, by the orders' net moments. Spin–orbit coupling is left out, and the functional describes the f moments of Ce badly, so what follows may be far from the truth.", "No coupling reaches 0.01 meV, so its spins are as good as free, and there are no values.", "The remaining notes are on the crystal's structure and ground state.", "The crystal's relaxation began in space group C2/m with 12 atoms in the primitive cell, and ended within 0.03 Å of the higher symmetry of space group R-3m.", "The crystal lies 11 meV per atom above another structure of this formula, one built by analogy with a form of KCeS₂O₈, in space group P-1.", "The magnetic order is undecided, since the lowest states are too close to rank with confidence.", "An order of the f orbitals shifts atoms by up to 0.02 Å, which is averaged out in the structure that is given."]}, "run_times": {"this_property": ["r²SCAN+U single point, 4 runs (24 atoms, 36 k-points, spin-polarised): 28 to 96 s each on 16 vCPUs (Intel Xeon), summing to 3.8 min.", "r²SCAN+U single point, 2 runs (24 atoms, 30 k-points, spin-polarised): 2.3 to 9.5 min each on 4 vCPUs (Intel Xeon).", "Together these used 1.8 vCPU-hours."]}}